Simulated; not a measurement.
{"formula": "Mg2ZnS3", "space_group": "Cc", "property": "point defect", "of": {"defect": "Zn on S's site", "site": ["S", "4a", 0.3816, 0.0777, 0.1346]}, "method": {"name": "r²SCAN supercell at one k-point, searched from several starting structures in PBEsol, corrected for its size, and set against HSE06's band edges", "program": "VASP 6.6.1, with our DFT code for the band edges and the permittivity, and pydefect 0.10.1 for the correction"}, "notes": ["Charges from +4 to −4 were calculated, in a supercell of 48 atoms whose images lie 10.4 Å apart. There, at one mean-value k-point, away from Γ, VASP relaxed 35 defect structures with PBEsol, and then, with r²SCAN, the best at each charge that the defect held. A relaxation stops, often at its first step in the second functional, once it is predicted to gain under 4 meV more in the first or 8 meV in the second, and that gain is counted. One that runs out of steps may have up to 50 meV left. The size correction (after Kumagai and Oba) uses a static permittivity of 7.0. Of three sites it is on the one that is lowest at a charge of −4, by 0.68 and 1.15 eV in PBEsol. Its other charges were started only there, and on another site its levels may differ.", "The remaining notes are on the crystal's structure and ground state.", "The gap in r²SCAN is typically 20 to 30% too narrow, by our tests."], "caution": "Some of these results are doubtful; see the notes after them.", "structure": {"cell": {"a": 6.821, "b": 11.833, "c": 6.811, "beta": 109.32}, "sites": [["Mg", "4a", 0, 0.0836, 0], ["Mg", "4a", 0.001, 0.2529, 0.5003], ["Zn", "4a", 0.0017, 0.4187, 0.0016], ["S", "4a", 0.3662, 0.4156, 0.1202], ["S", "4a", 0.3795, 0.2439, 0.6211], ["S", "4a", 0.3816, 0.0777, 0.1346]], "relaxed_in": "r²SCAN", "starting_structure": "a calculated one from the Alexandria database"}, "values": {"host_band_gap_eV": 4.1, "stable_charges": [4, 2, 1, 0, -1], "further_charges_may_be_stable": true, "transition_levels": [{"charges": "+4/+2", "above_valence_band_eV": 0.49, "below_conduction_band_eV": 3.61}, {"charges": "+2/+1", "above_valence_band_eV": 2.1, "below_conduction_band_eV": 1.99}, {"charges": "+1/0", "above_valence_band_eV": 2.5, "below_conduction_band_eV": 1.59}, {"charges": "0/-1", "above_valence_band_eV": 3.53, "below_conduction_band_eV": 0.57}], "formation_energy_with_fermi_level_at_valence_band_top_eV": {"+4": -2.1, "+3": -1.55, "+2": -1.12, "+1": 0.98, "0": 3.49, "-1": 7.02, "-2": 11.38}, "formation_energy_with_fermi_level_in_mid_gap_eV": 2.98, "growth_for_these_energies": {"favours_the_defect": "most", "chemical_potentials_from_elements_at_0_K_eV": {"Zn": 0.0, "S": -1.96}, "in_equilibrium_with": ["the phases into which the crystal would decompose, in its place", "elemental Zn", "solid ZnS from the Materials Project"]}, "opposite_growth": {"chemical_potentials_from_elements_at_0_K_eV": {"Zn": -1.96, "S": 0.0}, "in_equilibrium_with": ["the phases into which the crystal would decompose, in its place", "elemental S", "solid ZnS from the Materials Project"], "adds_to_formation_energy_eV": 3.93}, "unpaired_electrons": {"+4": 0, "+2": 0, "+1": 1, "0": 0, "-1": 1}, "capture_of_a_carrier": {"charge_before": 1, "captures": "hole", "zero_phonon_line_eV": 2.1, "relaxation_energy_eV": 0.8, "mean_phonon_energy_meV": 25, "huang_rhys_factor": null, "classical_barrier_to_nonradiative_capture_eV": 0.53, "emission_peak_if_radiative_eV": 1.3, "emission_width_at_300_K_eV": 0.5}}, "ground_state": {"method": "r²SCAN", "program": "our DFT code", "energy_above_hull_meV_per_atom": 31, "magnetic_order": "none"}, "notes_on_the_results": {"notes": ["Aligned by the mean electrostatic potential, HSE06's valence-band top lies 0.46 eV below r²SCAN's, and its conduction-band bottom 0.05 eV above r²SCAN's, whose gap is 3.59 eV with the supercell's settings. Unless it is said below, a deep level stays put while those edges move, so its depth changes by that edge's shift.", "The level (+4/+2) takes more than one electron at once, but there the charge +3 lies 0.06 eV higher, so near that a negative U isn't shown.", "At a charge of −1, with one unpaired electron and 62% of the atoms' spin on two Zn and one Mg, it has 2 Zn at 2.32 to 2.35 Å and 2 Mg at 2.60 to 2.64 Å, where S had 2 Zn at 2.35 Å and 2 Mg at 2.45 Å, and lies 0.4 Å off the site, and one Zn atom has moved 0.7 Å off its site. At a charge of 0, it has 2 Zn at 2.35 Å and 2 Mg at 2.73 to 2.76 Å, where S had 2 Zn at 2.35 Å and 2 Mg at 2.45 Å, and lies 0.4 Å off the site. At a charge of +1, with one unpaired electron and 66% of the atoms' spin on three Zn, it has 2 Zn at 2.47 Å and 2 Mg at 2.96 to 2.99 Å, where S had 2 Zn at 2.35 Å and 2 Mg at 2.45 Å, and lies 0.4 Å off the site. At a charge of +2, it has 2 Zn at 2.64 to 2.69 Å, 3 S at 2.75 to 2.89 Å and 1 Mg at 2.80 Å, where S had 2 Zn at 2.35 Å and 2 Mg at 2.45 Å (of which 1 Mg is now 4.20 Å away), and lies 1.4 Å off the site. At a charge of +4, it has 3 S at 2.24 to 2.28 Å, where S had 2 Zn at 2.35 Å and 2 Mg at 2.45 Å (of which 2 Mg are now 3.56 to 5.43 Å away and 2 Zn are now 3.36 to 3.50 Å away), and lies 2.6 Å off the site, and one Mg atom has moved 1.0 Å away from the defect's site.", "At a charge of −2 it or the atoms near it can rearrange, but the best such structure that was found misses being stable by 0.26 eV where it comes nearest: it has 2 Zn at 2.29 Å and 2 Mg at 2.54 to 2.57 Å, where S had 2 Zn at 2.35 Å and 2 Mg at 2.45 Å, and lies 0.3 Å off the site.", "These energies put the crystal 31 meV per atom above its competing phases of other formulas, so it is taken as level with them, which narrows the chemical potentials' range or fixes them.", "At a charge of +1 the defect can capture a hole from the valence-band top, which frees 2.10 eV. The atoms then move, by 10.4 amu^½ Å in mass-weighted distance, and give 0.80 eV to phonons, so the emission peaks at 1.30 eV. Of that relaxation, 0.20 eV is the correction for the cell's size, mostly for the ions' polarisation beyond it. The motion and its forces are only those within the cell. By the forces that set off that motion, the phonons' mean energy is 25 meV, and so the Huang–Rhys factor is 32. That makes the band 0.33 eV wide at half its height in the cold, and 0.50 eV at 300 K. The two states' parabolas cross 0.53 eV up, which is the classical barrier to capture without light. Any error in HSE06's gap passes into these energies. Stiff modes rule the phonons' mean energy, and far softer ones the atoms' motion, so that Huang–Rhys factor can't be trusted. In our tests in GaN, this method's emission peaks were 0.15 to 0.9 eV too low.", "Where this defect's charge is +4, +3 or −4, an atom has left its site, or a carrier lies some way off, so the defect has no clear centre. The size correction's point charge is then put at whichever of several places, among the defect's parts, makes the correction largest. One point charge describes so extended a defect only roughly, so those energies and their levels are less sure.", "With the Fermi level at the valence-band top, the formation energy is 16.52 eV at a charge of −3 and 21.90 eV at −4. By these runs those charges are never stable, and in a larger cell the defect may not keep them.", "With the Fermi level less than 0.56 eV above the valence-band top its energy is below zero, so it would form until it had pushed the Fermi level back.", "The size correction reaches 3.4 eV, so the energy at a charge of +4 and +3 is less sure. At a charge of +4 it has moved so far that it is really an interstitial beside a vacancy. Only the nearest neighbours are listed, so longer bonds may be left out. HSE06 often makes so wide a gap too narrow, by a few tenths of an eV or, in the widest, by over 2 eV, so levels may lie further from one edge or both than is given, and one just inside the true gap may be missed. The edges' error also passes into the formation energies of charged states, and of those with a shallow or localised carrier."], "on_the_method": {"known_error": "This sort of defect wasn't checked systematically, but donors' levels deeper than 0.1 eV were 0.4 eV from measured ones on average, and anion vacancies' 0.6 eV; formation energies were 0.5 eV off for Schottky and Frenkel pairs, nearly all in halides, and a like calculation of neutral oxygen vacancies was 0.8 eV off."}}, "run_times": {"this_property": ["Our DFT code, r²SCAN single point (12 atoms, 36 k-points): 10 s on 4 vCPUs (Intel Xeon Platinum 8488C).", "Our DFT code, HSE06 single point with band energies (12 atoms, 3×3×3 k-mesh, bands at 2 k-points): 57 s on 16 vCPUs (AMD EPYC).", "Our DFT code, r²SCAN single point with band energies (12 atoms, 80 k-points, bands at 4 k-points): 16 s on 4 vCPUs (Intel Xeon 6975P-C).", "Our DFT code, r²SCAN DFPT Γ-point phonons, permittivity and Born charges with their ground state (12 atoms, 36 k-points, further k-points of its own for the field's response): 44 s on 16 vCPUs (AMD EPYC).", "pydefect, finite-size charge corrections, 40 runs: 2 to 4 s each on 4 vCPUs, summing to 1.9 min.", "Its runs, timed or not, include those on the perfect crystal, and any on an element, but not those behind its hull of competing phases."]}}